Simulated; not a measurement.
{"formula": "Li2PtH6", "space_group": "Fm-3m", "property": "spin–orbit splittings at the band edges", "method": {"name": "r²SCAN with spin–orbit coupling", "program": "dft", "known_error": "In our tests on 11 semiconductors with no atom heavier than tellurium, r²SCAN's split-off energies were typically 5% under the measured ones (in Carrier and Wei, arXiv:cond-mat/0403409), while its gaps are usually too narrow, and its spin splittings have had only one test against measurement (Sakano et al., arXiv:1205.3005)."}, "notes": ["The bands, and so the gap, were made self-consistent with spin–orbit coupling, with no atom moved.", "The crystal has an inversion, which with time reversal keeps every level twofold, so no band's spins are split.", "The remaining notes are on the crystal's structure and ground state.", "The gap in r²SCAN is typically 20 to 30% too narrow, by our tests."], "values": {"r²SCAN_gap_without_the_coupling_eV": 3.34, "r²SCAN_gap_with_the_coupling_eV": 3.28, "valence_top_at": "L", "conduction_bottom_at": "X", "valence_spin_splitting_meV": 0, "valence_spin_splitting_coefficient_α_eV_Å": 0, "conduction_spin_splitting_meV": 0, "conduction_spin_splitting_coefficient_α_eV_Å": 0}, "structure": {"cell": {"a": 6.692}, "sites": [["Li", "8c", 0.25, 0.25, 0.25], ["Pt", "4a", 0, 0, 0], ["H", "24e", 0.2436, 0, 0]], "relaxed_in": "r²SCAN", "starting_structure": "a calculated one from the Materials Project"}, "ground_state": {"method": "r²SCAN", "program": "dft", "energy_above_hull_meV_per_atom": 0, "magnetic_order": "none"}, "notes_on_the_results": {"notes": ["Without the coupling, neither edge is a threefold level that lies clear of the other bands, so no split-off energy is given."]}, "run_times": {"this_property": ["r²SCAN+SOC single point with band energies (9 atoms, 5×5×5 k-mesh, with a search for the band edges over many further k-points): 5 s on 16 vCPUs (AMD EPYC)."]}}